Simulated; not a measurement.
{"formula": "AgMg2GeSe4", "space_group": "I-42m", "property": "magnetic ground state among collinear orders", "method": {"name": "r²SCAN+rVV10", "program": "dft", "known_error": "On metals with no moment on V to Ni or in an f shell in our tests, it told rightly whether a magnet has a net moment or is an antiferromagnet in 4 of 7, gave moments to 7 of 18 that have no magnetic order, and made weak magnets' moments several times too large. Its competing phases and elements may have used any of our builds. Put on one zero, their energies agreed within 0.13 meV per atom in nine of ten, but about one magnetic run in fifty ended in another state."}, "notes": ["The moments are spins alone, and a site's is that within a sphere whose radius is about 0.4 of its atom's shortest bond.", "The polarisation is averaged over about 0.1 eV."], "caution": "Some of these results are doubtful; see the notes after them.", "values": {"magnetic_order": "ferromagnetic", "kind_of_order_is_decided_in_this_method": false, "net_moment_μB_per_formula_unit": 0.72, "magnetisation_T": 0.04, "site_moments_μB": {"Ge": 0.12, "Se": 0.08}, "spin_polarisation_at_fermi_level_percent": 6, "list_of_orders": [{"order": "parallel spins", "energy_meV_per_magnetic_atom": 0}, {"order": "no moments", "energy_meV_per_magnetic_atom": 1.5}]}, "structure": {"cell": {"a": 6.056, "c": 11.479}, "sites": [["Ag", "2a", 0, 0, 0], ["Mg", "4d", 0, 0.5, 0.25], ["Ge", "2b", 0, 0, 0.5], ["Se", "8i", 0.2427, 0.2427, 0.3741]], "relaxed_in": "r²SCAN+rVV10", "starting_structure": "a calculated one from the Alexandria database"}, "ground_state": {"method": "r²SCAN+rVV10", "program": "dft", "energy_above_hull_meV_per_atom": 138}, "notes_on_the_results": {"notes": ["By their coarse meshes of k-points, the list's energies can be several meV off.", "The magnetic order is undecided, since the lowest states are too close to rank with confidence. One of them has no moments, and the values are for another. DFT often gives a metal weak moments that the real one lacks, so this one's may not be real.", "No state is clearly lower than this one, of those found from four collinear starts. The list's distances and energies, per Ge or Se atom, are from rougher runs with fewer k-points, on the structure relaxed from parallel spins. With the two compared states relaxed and with the full k-points, the best other state lies 1.4 meV per Ge or Se atom higher. One rougher run, whose opposed spins are slight within the atomic spheres, ended level with parallel spins, and isn't counted among the other states.", "It isn't a half-metal: the majority spin has a gap of 1.07 eV, but the Fermi level lies 0.14 eV below it."]}}